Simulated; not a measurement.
{"material": "amorphous ZnSnO₃", "defect": "B in place of Zn", "method": "These results are calculated by density functional theory, in the hybrid HSE06 unless a key names another functional. The film is modelled by 6 periodic cells, with no surface, which were chosen from 8 for a low energy and a wide gap. First the learned potential PET-MAD-S 1.6 quenched them from the melt at about 60 K/ps, with springs to keep hot anions from pairing. r²SCAN then aged each by keeping whichever of over 100 local disturbances lowered it, and r²SCAN+rVV10 relaxed it to zero stress. Plain r²SCAN then relaxed its atoms once more. Each site is a random Zn atom of a cell. The film only relaxes about the defect, and isn't melted or annealed with it, so an impurity that was there during growth may be bonded otherwise. Our plane-wave PAW DFT code relaxed each charge at fixed volume and spin, first in r²SCAN (500 eV) from distorted starts and from the neighbouring charges' structures, and then in HSE06 (450 eV) from the best of those, at the k-point (¼, ¼, ¼), with Γ too for the band edges. Spin–orbit coupling and zero-point motion are left out. Charged cells have Kumagai and Oba's correction, and vertical levels that of Gake et al., both in our own code, with the film's dielectric constants from perturbation theory in r²SCAN, at Γ in one to three of its cells.", "known_error": "In our tests, mostly on vacancies, H and main-group guests in oxides and nitrides, a site's thermodynamic level in HSE06 moved by 0.05 eV in VASP at the same structures (root mean square), by 0.2 in a cell four times as large, and by 0.2 with 60% more starts, which moved a mean of six sites by 0.1. Most hardly moved, and a few by 1 eV or more. Those starts moved HSE06's vertical levels by 0.4 eV, and formation energies in both HSE06 and r²SCAN by 0.2, apart from two sites in Si₃N₄. Where we compared them, HSE06's gaps of such cells lay from about 1.5 eV under measured ones (SiO₂ and AlN) to about 1 over (Nb₂O₅), so whether a level near an edge is in a real film's gap isn't settled.", "check_against_measurements": "In HSE06, eleven vertical levels in amorphous oxides were 0.9 eV from measured absorption, photoemission and detrapping energies (root mean square), which misses our bar of 0.6, though an absorption also has the attraction that these leave out. The error in a change was 1.2 eV, against 2.1 for predicting none. HSE06's thermodynamic levels in two silicate glasses failed against redox potentials in melts: under 80% of pairs were in order, and changes were worse than predicting none. A melt compensates each charge and these cells don't, and the errors follow the defect's charge, by about 1 eV for each unit.", "definitions": "A level is the Fermi level at which two relaxed charges are equal in energy, whatever barrier lies between them. A vertical level keeps the atoms of its first charge, and has no attraction between electron and hole. Each method's edges are its own highest filled and lowest empty levels of the same cell with nothing added. They can be tail states, and they and the film's own traps can lie on the miscoordinated atoms that a fast quench leaves. U is the level at which a charge gains an electron less that at which it loses one. It is given only at sites where every carrier is on or beside the defect, and the spin on the B changes in both steps with no bond between anions made or broken, so its mean needn't be the difference of the mean levels. A carrier counts as spread if under about half of it lies in a sphere of 15 atoms' volume. So small a cell can't hold a shallow, hydrogen-like state. A state with no unpaired electron is spin-restricted. Each method has its own state of each charge, which is the lowest that it found, except that one with a spread carrier has to be 0.7 eV lower to count, and one with a carrier trapped elsewhere 0.5 eV. Charges that weren't tried can be lower, as the film itself can trap further carriers. A bond is any contact within 0.45 Å of the covalent radii's sum that no third atom bridges at over 80°. Formation energies have the Fermi level at the method's own valence edge, and exchange atoms with α-rhombohedral B and hcp Zn. They leave out what the glass itself gained, where undoing the defect shows a gain. If the B held all the change, its formal valence would be the charge plus 2. An atom's spin or share is that in its Voronoi cell.", "charges_tried": ["+1", "0"], "site": "2 of 6", "place_angstrom": [10.32, 10.14, 9.84], "bonds_of_the_Zn_that_was_there_in_r2scan": "O at 1.90, O at 1.95, O at 2.17, O at 2.28, O at 2.30 Å", "the_host_cells_atoms_by_number_of_bonds_in_r2scan": {"O": {"3": 45, "4": 18}, "Sn": {"5": 6, "6": 15}, "Zn": {"3": 1, "4": 16, "5": 4}}, "structure_before_relaxing_made_from_the_r2scan_host": {"lattice_angstrom": [[10.832, 0.157, 0.045], [0.161, 10.828, 0.126], [0.05, 0.124, 10.786]], "positions_angstrom": {"O1": [7.28, -0.57, 0.47], "O2": [10.28, 3.53, 4.04], "O3": [2.62, 6.85, 2.33], "O4": [10.74, 2.54, 8.62], "O5": [5.34, 1.03, 0.39], "O6": [4.28, 2.23, 5.21], "O7": [0.46, 10.65, 7.97], "O8": [9.92, 6.3, 5.51], "O9": [4.39, 8.04, 4.31], "O10": [1.92, 6.47, 4.87], "O11": [2.83, 9.47, 8.55], "O12": [0.17, 2.83, 1.3], "O13": [7.66, 4.17, 1.11], "O14": [9.12, 6.74, 0.62], "O15": [7.57, 5.59, 3.53], "O16": [1.75, 1.35, 4.8], "O17": [0.41, 8.41, 3.28], "O18": [4.75, 5.29, 4.32], "O19": [4.87, 3.87, 10.19], "O20": [6.71, 4.65, 6.32], "O21": [9.94, 0.94, 10.78], "O22": [2.7, 4.18, 1.03], "O23": [7.06, 5.13, 9.09], "O24": [1.08, 6.51, 10.76], "O25": [10.76, 5.83, 2.49], "O26": [5.93, 1.9, 8.03], "O27": [9.7, 0.95, 5.51], "O28": [4.84, 3.27, 2.33], "O29": [9.82, 4.44, -0.44], "O30": [8.26, 7.7, 7.91], "O31": [2.02, 3.95, 3.64], "O32": [3.64, 6.99, 9.78], "O33": [3.99, 10.4, 5.9], "O34": [1.18, 4.23, 6.24], "O35": [2.93, 9.92, 3.08], "O36": [1.48, 7.09, 7.54], "O37": [-1.18, 8.91, 6.09], "O38": [4.21, 9.32, 0.66], "O39": [2.71, 1.56, 2.23], "O40": [9.89, 5.79, 8.17], "O41": [9.67, 9.1, 1.05], "O42": [6.54, 8.41, 2.37], "O43": [10.62, 8.41, 9.11], "O44": [4.95, 7.73, 7.36], "O45": [5.39, 0.21, 3.29], "O46": [6.78, 7.31, 10.35], "O47": [8.55, 10.86, 8.56], "O48": [5.07, 6.04, 1.7], "O49": [1.81, 4.07, 9.32], "O50": [3.94, 4.8, 7.3], "O51": [1.45, 9.39, 5.44], "O52": [8.63, 10.2, 3.62], "O53": [1.51, 9.02, 11.17], "O54": [6.7, 10.35, 6.12], "O55": [0.16, 11.2, 2.95], "O56": [2.75, 1.19, 10.45], "O57": [2.77, 1.43, 7.46], "O58": [6.71, 7.42, 5.26], "O59": [8.24, 1.8, 1.86], "O60": [7.07, 2.43, 4.32], "O61": [7.81, 2.42, 9.65], "O62": [5.51, -0.72, 8.87], "O63": [8.64, 2.92, 6.92], "Sn64": [5.4, 8.87, 5.83], "Sn65": [10.45, 10.08, 4.61], "Sn66": [9.1, 2.76, 0.29], "Sn67": [3.53, 0.73, 3.95], "Sn68": [3.55, 4.93, 2.71], "Sn69": [5.7, 10.12, 1.67], "Sn70": [0.89, 2.21, 3.1], "Sn71": [9.3, 10.88, 1.84], "Sn72": [7.09, 3.52, 8.0], "Sn73": [5.95, 6.79, 3.45], "Sn74": [2.37, 8.17, 3.92], "Sn75": [1.81, 7.9, 9.37], "Sn76": [9.7, 1.3, 7.5], "Sn77": [2.15, 10.49, 6.96], "Sn78": [0.85, 4.44, 0.28], "Sn79": [6.75, 0.69, 9.56], "Sn80": [0.47, 5.12, 4.43], "Sn81": [0.2, 7.51, 1.44], "Sn82": [3.96, 2.6, 11.47], "Sn83": [10.29, 7.51, 7.21], "Sn84": [8.54, 6.44, 9.51], "Zn85": [8.84, 2.72, 4.95], "Zn86": [5.46, 8.07, 9.18], "Zn87": [2.52, 2.88, 5.98], "Zn88": [5.37, 5.97, 6.77], "Zn89": [6.1, 5.05, 0.19], "Zn90": [3.61, 4.97, 9.21], "Zn91": [3.83, 7.4, 0.88], "Zn92": [5.63, 3.63, 4.93], "Zn93": [4.76, 1.12, 6.81], "Zn94": [1.72, 2.03, 9.06], "Zn95": [7.82, 8.21, 0.88], "Zn96": [8.82, 5.42, 2.09], "Zn97": [2.51, 5.79, 6.59], "Zn98": [2.32, 10.43, 1.28], "Zn99": [7.88, -1.35, 7.1], "Zn100": [8.05, 5.95, 5.42], "Zn101": [3.93, 10.55, 9.74], "Zn102": [11.06, 4.34, 8.01], "Zn103": [6.79, 3.03, 2.44], "Zn104": [7.26, 11.3, 4.49], "B105": [10.32, 10.14, 9.84]}}, "gap_in_hse06_ev": 2.52, "gap_in_r2scan_ev": 1.28, "levels": [{"charges": "+1/0", "above_valence_edge_in_hse06_ev": null, "below_conduction_edge_in_hse06_ev": null, "notes_on_hse06": ["Here there is no value, as a carrier is spread over the cell at charge 0."]}], "states_in_hse06": [{"charge": "+1", "unpaired_electrons": 0, "lowest_of_the_charges_tried_at_fermi_levels": "throughout the gap", "formation_energy_in_r2scan_ev": -2.84, "correction_included_in_hse06_ev": -0.01, "bonds_of_the_added_B": "O at 1.34, O at 1.36, O at 1.46 Å", "unpaired_electrons_tried_in_either_method": [0], "starts": {"HSE06": 1, "r²SCAN": 6}, "largest_force_ev_per_angstrom": 0.034, "relaxed_positions_of_atoms_that_moved_over_0.15_angstrom": {"O3": [2.58, 6.8, 2.49], "O5": [5.48, 1.09, 0.41], "O7": [0.38, 10.64, 8.26], "O8": [9.82, 6.2, 5.41], "O10": [1.76, 6.52, 5.06], "O11": [2.79, 9.5, 8.7], "O12": [0.19, 2.79, 1.15], "O17": [0.51, 8.43, 3.44], "O21": [10.22, 0.29, 10.43], "O27": [9.92, 0.95, 5.66], "O30": [8.48, 7.85, 8.02], "O35": [2.98, 9.88, 3.26], "O36": [1.28, 7.21, 7.7], "O38": [4.26, 9.41, 0.77], "O41": [9.57, 8.82, 1.59], "O43": [10.75, 8.9, 9.59], "O47": [8.42, 10.92, 8.39], "O52": [8.78, 10.49, 3.59], "O53": [1.75, 8.88, 11.48], "O55": [0.33, 11.14, 2.73], "O56": [2.86, 1.33, 10.4], "O57": [2.6, 1.44, 7.41], "O59": [8.43, 1.69, 1.54], "O60": [7.18, 2.42, 4.2], "O61": [7.95, 2.35, 9.54], "Sn66": [9.07, 2.95, 0.19], "Sn71": [9.46, 10.75, 1.64], "Sn74": [2.39, 8.14, 4.08], "Sn75": [1.79, 7.94, 9.54], "Sn81": [0.32, 7.51, 1.61], "Sn83": [10.23, 7.4, 7.0], "Zn85": [8.96, 2.59, 4.93], "Zn88": [5.22, 5.93, 6.55], "Zn91": [3.72, 7.53, 1.0], "Zn97": [2.32, 5.82, 6.77], "Zn98": [2.26, 10.44, 1.53], "Zn100": [7.96, 5.81, 5.35], "B105": [10.75, 10.24, 9.57]}}, {"charge": "0", "unpaired_electrons": 1, "carriers": "some spread over the cell", "bonds_of_the_added_B": "O at 1.34, O at 1.36, O at 1.46 Å", "atoms_with_most_spin": [{"atom": "Sn77", "spin": 0.03, "from_the_added_atom_angstrom": 3.3, "bonds": "O at 1.95, O at 1.97, O at 1.99, O at 2.13, O at 2.14 Å"}], "unpaired_electrons_tried_in_either_method": [1], "starts": {"HSE06": 2, "r²SCAN": 12}, "largest_force_ev_per_angstrom": 0.029, "relaxed_positions_of_atoms_that_moved_over_0.15_angstrom": {"O3": [2.59, 6.8, 2.49], "O4": [10.66, 2.55, 8.8], "O7": [0.38, 10.66, 8.27], "O8": [9.82, 6.21, 5.37], "O10": [1.77, 6.51, 5.05], "O11": [2.79, 9.5, 8.69], "O12": [0.19, 2.79, 1.13], "O17": [0.5, 8.42, 3.43], "O21": [10.22, 0.29, 10.43], "O27": [9.93, 0.95, 5.67], "O29": [9.89, 4.57, -0.52], "O30": [8.5, 7.87, 8.05], "O35": [2.98, 9.87, 3.25], "O36": [1.25, 7.18, 7.71], "O40": [9.76, 5.74, 8.02], "O41": [9.55, 8.83, 1.6], "O43": [10.75, 8.91, 9.6], "O47": [8.42, 10.92, 8.4], "O52": [8.79, 10.52, 3.59], "O53": [1.75, 8.88, 11.48], "O55": [0.34, 11.14, 2.7], "O56": [2.85, 1.32, 10.4], "O57": [2.58, 1.46, 7.42], "O59": [8.43, 1.7, 1.52], "O60": [7.18, 2.42, 4.19], "O61": [7.93, 2.36, 9.52], "Sn66": [9.09, 2.94, 0.15], "Sn71": [9.44, 10.76, 1.63], "Sn74": [2.4, 8.13, 4.08], "Sn75": [1.79, 7.95, 9.53], "Sn76": [9.63, 1.36, 7.63], "Sn81": [0.29, 7.51, 1.6], "Sn83": [10.21, 7.39, 6.99], "Zn85": [8.96, 2.59, 4.93], "Zn88": [5.2, 5.92, 6.53], "Zn91": [3.72, 7.52, 1.0], "Zn92": [5.67, 3.55, 4.8], "Zn93": [4.63, 1.2, 6.89], "Zn97": [2.31, 5.8, 6.77], "Zn98": [2.19, 10.45, 1.55], "Zn100": [7.96, 5.79, 5.35], "Zn103": [6.89, 2.93, 2.34], "B105": [10.74, 10.25, 9.57]}}]}